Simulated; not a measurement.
{"formula": "ScTaMn4", "space_group": "R3m", "property": "optical response and colour of a metal", "method": {"name": "r²SCAN", "program": "dft", "known_error": "In our tests on 21 metals, its reflectance near 633 nm missed the measured one by 4 percentage points in the median, but by 19 to 28 in copper, TiN and AuAl₂, and in an earlier test by 38 in VN."}, "notes": ["The spectrum is that of independent particles, without local fields or spin–orbit coupling. The free electrons' damping isn't calculated, but taken as 0.1 eV. The transitions between bands are smeared by 0.1 eV, and their lifetimes, which would smooth peaks and dips, are left out.", "A reflectance is a flat surface's at normal incidence, and the colour is that of its mirror reflection in daylight. They and ε are means over polarisations. The film is free-standing and has that mean ε, and the sunlight is AM1.5G. The sphere is far smaller than the wavelength, and a value for a range is a mean over photon energy.", "These are the figures of the magnetic order that is given, and can change much with that order. The plasma energy and colour can be far off if the moments are false.", "The lowest plasmon is taken as the first energy at which ε₁ rises through zero with an ε₂ under 2, or under 5 if that zero is sharp. The strongest peak of energy loss can lie far higher. Over 8 eV ε₁ often grazes zero, so the plasmon can be many eV wide, and another zero could have counted. Its energy hasn't been tested against measurement.", "The remaining notes are on the crystal's structure and ground state.", "The magnetic orders were compared without spin–orbit coupling, which is strong on Ta, and can change which is lowest.", "r²SCAN can give a metal moments that are too large, or that the real one lacks, and can choose the wrong order."], "structure": {"cell": {"a": 5.105, "c": 11.855}, "sites": [["Sc", "3a", 0, 0, 0], ["Ta", "3a", 0, 0, 0.2503], ["Mn", "3a", 0, 0, 0.6268], ["Mn", "9b", 0.1664, 0.8336, 0.4607]], "relaxed_in": "r²SCAN", "starting_structure": "a calculated one from the Alexandria database"}, "values": {"unscreened_plasma_energy_of_free_electrons_eV": 3.03, "least_unscreened_plasma_energy_over_polarisations_eV": 2.83, "polarisation_of_plasmon_and_onset": "along c", "lowest_plasmon_eV": 17.12, "interband_onset_eV": null, "reflectance_percent": {"450 nm": 54, "550 nm": 55, "633 nm": 57, "650 nm": 57}, "permittivity_at_633_nm": {"ε1": 2.1, "ε2": 27}, "interband_ε2": {"0.5 eV": 53, "0.75 eV": 43, "1 eV": 41, "1.25 eV": 35, "1.5 eV": 31, "2 eV": 26, "3 eV": 18, "5 eV": 9.8}, "colour_CIELAB": {"L*": 79, "a*": 2, "b*": 2, "C*": 2}, "sunlight_absorbed_by_an_opaque_piece_percent": 42, "daylight_through_a_10_nm_film_percent": 19, "width_of_hyperbolic_range_eV": 0.0, "absorption_of_a_small_sphere_in_water_um2_per_um3": {"400 to 700 nm": 12, "700 to 1350 nm": 4.2}, "mean_interband_ε2_from_800_to_2500_nm": 39}, "ground_state": {"method": "r²SCAN", "program": "dft", "energy_above_hull_meV_per_atom": 83, "magnetic_order": "ferrimagnetic"}, "notes_on_the_results": {"notes": ["The free electrons' plasma energy is 3.03 eV (2.8 across c and 3.4 along c). The plasmon is given for light polarised along c, where the crystal conducts best. That polarisation's ε₁ first rises through zero at 0.73 eV, but with an ε₂ of 45 that is too damped to count as a plasmon. The lowest zero that is sharp, or has little loss, is the plasmon at 17.12 eV.", "For light polarised along c, the ε₂ of the transitions between bands is already over 1 at 0.3 eV, the lowest energy that is looked at, so no onset is given. A clear window, in which it stays under 1 just above the plasmon, is looked for only where the plasmon lies under 5 eV.", "The absorption of a small sphere of it in water has no strong, clear peak between 0.5 and 5 eV, but rises to 54 μm² per μm³ by 5 eV. The sphere's plasmon needs ε₁ near −3.5 and a small ε₂.", "From 2.25 eV to 2.99 eV, ε₁ is negative for one polarisation and positive for another, and that is the widest of several such stretches. But to count as hyperbolic it has to be larger in size than ε₂ in both, and no such range is 0.05 eV wide. Within that stretch it comes nearest at 2.28 eV, where ε is 0.38 + 20i across c and −0.38 + 23i along c.", "The remaining notes are on the crystal's structure and ground state.", "The crystal's relaxation began in space group F-43m with 6 atoms in the primitive cell, and didn't keep that symmetry."]}, "run_times": {"this_property": ["r²SCAN single point with independent-particle optics (6 atoms, 10×10×10 k-mesh, 103 bands, k·p interpolation between the k-points, spin-polarised): 2.9 min on 4 vCPUs (AMD EPYC)."]}}